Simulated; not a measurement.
{"property": "binding energies and charge levels of a defect pair", "host": "silicon", "formula": "Si", "space_group": "Fd-3m", "defect": "Au on a site of Si next to an interstitial Li", "symbol": "Au_Si–Li_i", "method": "The defects' values and the gaps are calculated by DFT, and not measured. The main ones are the hybrid HSE06's, with r²SCAN's beside them where those were obtained. The program is the DFT code, a plane-wave PAW code, at 420 eV, with one mean-value k-point in each supercell. In every functional the cell is held at r²SCAN's lattice, and the host's sites and the distances between them are r²SCAN's. At each charge r²SCAN relaxed many starts in the small cell (sites, bonds made or broken, spins and random moves), and the best of those in the main cell. HSE06 then relaxed the best few at the charges that might be stable, with further starts where a carrier might settle on one atom. In the main cell the lowest states' energies add r²SCAN's change from that k-point to a 2×2×2 mesh. Charged cells have Kumagai and Oba's correction (Phys. Rev. B 89, 195205), by our own code, with the static permittivity. Band edges are the perfect crystal's in the same functional, a hybrid's from a coarse mesh plus r²SCAN's change to a fine one, and they aren't shifted to the measured gap. As a check of the size, r²SCAN's lowest structures were relaxed again in the large cell. There is no spin–orbit coupling, dispersion term or vibrational energy. Each run's spin is collinear and fixed. Open shells with no net spin were tried only on dangling bonds in a covalent crystal, or where some moments had turned over by themselves. Holes on separate anions were mostly tried only with parallel spins, so their net spin is undecided.", "known_error": "Against 60 measured levels of pairs, most of them in Si and none a deep one in an oxide, this method's HSE06 missed by 0.09 eV on average and by at most 0.42, so close levels or spins may be in the wrong order, and 14 of the 60 came out metastable or at or beyond a band's edge. Against 18 measured binding energies HSE06 missed by 0.21 eV on average and by at most 0.74, nearly always binding too strongly. Other functionals' values weren't checked against measurements. Levels in wide-gap oxides and nitrides are probably less sure, since they move with the share of exact exchange. The large cell moved about 95% of r²SCAN's levels and bindings by 0.09 eV or less, though it tends to move a layered host's further. Searching 61 defects again, with three times the random moves, found a lower state in HSE06 for 5 of them, by 0.2 to 0.5 eV, and at 7 of 183 stable charges.", "definitions": "The two parts are nearest neighbours of their kinds of site, and an interstitial lies beside its partner or on an atom beside it. A binding energy is the separate parts' energy less the pair's, so it's positive where they attract. At a fixed charge the parts share it in the cheapest way that their counted states allow, which may leave a hole (h⁺) or an electron (e⁻) to the crystal. At a given Fermi level each has its own stable charge, and electrons come and go at that level. A neutral defect is the lowest of its neutral state and its charged ones with their carriers given to the crystal, at the band's edge or self-trapped. Each charge has the lowest sites, shape and spin that were found for it, so a level may join states on unlike sites. Levels are thermodynamic. Stable charges, structures and unlabelled values are HSE06's. A level at or just beyond an edge is of a localised state, and may lie inside the real gap, above all where HSE06's is too narrow. Another functional's values are for the same charges, from its own valence band, and may lie outside its own gap. They're left out where no such state was obtained in it, or its lowest isn't counted. A state isn't counted if a carrier has over 30% of its weight spread on the far half of the atoms, so shallow, hydrogen-like levels are missing, and such a donor or acceptor shows as charged across the gap. Nor is one in which the host breaks down at an extreme charge, by joining its anions with more holes than the parts bring or by further atoms leaving their sites, though most that have a milder charge's shape do count, as do most pairs with v_O at +2. Such states weren't searched in full. A state's energy is its cell's less the perfect cell's, with its electrons exchanged at the valence band's top and no reservoir for its atoms. Its nearest atoms are in Å from its middle. An atom's moment is the spin in its share of the cell, which can be a neighbour's dangling bond's. A small v is a vacancy.", "notes_with_values_in_HSE06_unless_they_name_another_method": ["Some of these results are doubtful; see the notes after them."], "band_gap_eV": {"HSE06": 1.14, "r2SCAN": 0.77}, "binding_energies": {"at_fixed_charge": [{"reaction": "Au_Si(0) + Li_i(+1) → Au_Si–Li_i(+1)", "binding_eV": {"HSE06": 0.29, "r2SCAN": 0.32, "r2SCAN_in_the_large_cell": 0.37}}, {"reaction": "Au_Si(-1) + Li_i(+1) → Au_Si–Li_i(0)", "binding_eV": {"HSE06": 0.71, "r2SCAN": 0.73, "r2SCAN_in_the_large_cell": 0.74}}, {"reaction": "Au_Si(-1) + Li_i(+1) + e⁻ → Au_Si–Li_i(-1)", "binding_eV": {"HSE06": 1.13}}, {"reaction": "Au_Si(-1) + Li_i(+1) + 2 e⁻ → Au_Si–Li_i(-2)", "binding_eV": {"HSE06": 1.16}}], "by_fermi_level_in_HSE06": [{"fermi_level": "the valence band's top", "reaction": "Au_Si(+1) + Li_i(+1) + e⁻ → Au_Si–Li_i(+1)", "binding_eV": {"HSE06": 0.11}}, {"fermi_level": "mid-gap", "reaction": "Au_Si(0) + Li_i(+1) + e⁻ → Au_Si–Li_i(0)", "binding_eV": {"HSE06": 0.6}}, {"fermi_level": "the conduction band's bottom", "reaction": "Au_Si(-1) + Li_i(+1) + 2 e⁻ → Au_Si–Li_i(-2)", "binding_eV": {"HSE06": 1.16}}], "between_neutral_defects_in_HSE06": {"binding_eV": {"HSE06": 1.18}, "with_their_carriers_in_the_crystal": ["Li_i(+1)"]}}, "stable_charges_in_HSE06": [1, 0, -1, -2], "charge_transition_levels": [{"transition": "(+1/0)", "above_valence_band_eV": {"HSE06": 0.26, "r2SCAN": 0.11, "r2SCAN_in_the_large_cell": 0.14}, "below_conduction_band_in_HSE06_eV": 0.88}, {"transition": "(0/-1)", "above_valence_band_eV": {"HSE06": 0.73, "r2SCAN": 0.55, "r2SCAN_in_the_large_cell": 0.56}, "below_conduction_band_in_HSE06_eV": 0.42}, {"transition": "(-1/-2)", "above_valence_band_eV": {"HSE06": 1.11, "r2SCAN": 0.9, "r2SCAN_in_the_large_cell": 0.9}, "below_conduction_band_in_HSE06_eV": 0.03}], "parts_alone": {"Au_Si": {"stable_charges_in_HSE06": [1, 0, -1], "charge_transition_levels": [{"transition": "(+1/0)", "above_valence_band_eV": {"HSE06": 0.19, "r2SCAN": 0.08, "r2SCAN_in_the_large_cell": 0.1}, "below_conduction_band_in_HSE06_eV": 0.96}, {"transition": "(0/-1)", "above_valence_band_eV": {"HSE06": 0.68, "r2SCAN": 0.52, "r2SCAN_in_the_large_cell": 0.51}, "below_conduction_band_in_HSE06_eV": 0.46}], "levels_at_or_just_beyond_an_edge_in_HSE06": [{"transition": "(+2/+1)", "above_valence_band_eV": {"HSE06": -0.08, "r2SCAN": -0.15, "r2SCAN_in_the_large_cell": -0.1}, "below_conduction_band_in_HSE06_eV": 1.23}, {"transition": "(-1/-2)", "above_valence_band_eV": {"HSE06": 1.18, "r2SCAN": 0.94, "r2SCAN_in_the_large_cell": 0.93}, "below_conduction_band_in_HSE06_eV": -0.04}]}, "Li_i": {"stable_charges_in_HSE06": [1], "charge_transition_levels": []}}, "states": [{"method": "HSE06, with r²SCAN's change to the finer mesh in its energy", "charge": 4, "stable_for_fermi_levels_eV": null, "net_spin_μB": 0, "structure": "One Au lies on a 4-fold site of Si, with 4 Si at 2.44 to 2.52 Å and 1 Li at 2.55 Å. One Li lies between the sites, with 9 Si at 2.44 to 2.81 Å and 1 Au at 2.55 Å. Those two atoms are 2.55 Å apart.", "energy_eV": {"HSE06": -12718.45}, "of_which_Kumagai_Oba_correction_eV": 1.569}, {"method": "HSE06, with r²SCAN's change to the finer mesh in its energy", "charge": 3, "stable_for_fermi_levels_eV": null, "net_spin_μB": 1, "structure": "One Au lies on a 4-fold site of Si, with 4 Si at 2.43 to 2.50 Å and 1 Li at 2.52 Å. One Li lies between the sites, with 9 Si at 2.44 to 2.79 Å and 1 Au at 2.52 Å. Those two atoms are 2.52 Å apart. Its largest moments, in μB, are 0.26 on Si and 0.16 on Au.", "energy_eV": {"HSE06": -12719.094}, "of_which_Kumagai_Oba_correction_eV": 0.963}, {"method": "HSE06, with r²SCAN's change to the finer mesh in its energy", "charge": 2, "stable_for_fermi_levels_eV": null, "net_spin_μB": 2, "structure": "One Au lies on a 4-fold site of Si, with 4 Si at 2.42 to 2.49 Å and 1 Li at 2.51 Å. One Li lies between the sites, with 9 Si at 2.45 to 2.78 Å and 1 Au at 2.51 Å. Those two atoms are 2.51 Å apart. Its largest moments, in μB, are 0.30 on Au, 0.27 on Si, 0.24 on Si and 0.12 on Si.", "energy_eV": {"HSE06": -12719.429}, "of_which_Kumagai_Oba_correction_eV": 0.479}, {"method": "HSE06, with r²SCAN's change to the finer mesh in its energy", "charge": 1, "stable_for_fermi_levels_eV": [0.0, 0.26], "net_spin_μB": 3, "structure": "One Li lies between the sites, with 9 Si at 2.45 to 2.78 Å and 1 Au at 2.47 Å. One Au lies on a 4-fold site of Si, with 4 Si at 2.42 to 2.47 Å and 1 Li at 2.47 Å. Those two atoms are 2.47 Å apart. Its largest moments, in μB, are 0.48 on Au, 0.31 on Si, 0.27 on Si, 0.27 on Si and 0.27 on Si.", "energy_eV": {"HSE06": -12719.537}, "of_which_Kumagai_Oba_correction_eV": 0.156, "nearest_atoms": ["Li -0.71 -0.71 0.71", "Au 0.71 0.71 -0.71", "Si 2.11 2.11 -2.11", "Si 0.70 -2.13 2.13", "Si -2.13 -2.13 -0.70", "Si -2.13 0.70 2.13", "Si -0.75 2.06 0.75", "Si -0.75 -0.75 -2.06", "Si 2.06 -0.75 0.75", "Si -0.71 -3.45 0.71", "Si -0.71 -0.71 3.45", "Si -3.45 -0.71 0.71"], "next_state_found": {"method": "HSE06, with r²SCAN's change to the finer mesh in its energy", "higher_by_eV": {"HSE06": 0.03}, "net_spin_μB": 1, "structure": "One Li lies between the sites, with 9 Si at 2.45 to 2.76 Å and 1 Au at 2.52 Å. One Au lies on a 4-fold site of Si, with 4 Si at 2.37 to 2.47 Å and 1 Li at 2.52 Å. Those two atoms are 2.52 Å apart. Its largest moments, in μB, are 0.19 on Si, 0.18 on Si and 0.17 on Au."}}, {"method": "HSE06, with r²SCAN's change to the finer mesh in its energy", "charge": 0, "stable_for_fermi_levels_eV": [0.26, 0.73], "net_spin_μB": 2, "structure": "One Li lies between the sites, with 9 Si at 2.47 to 2.76 Å and 1 Au at 2.48 Å. One Au lies on a 4-fold site of Si, with 4 Si at 2.36 to 2.45 Å and 1 Li at 2.48 Å. Those two atoms are 2.48 Å apart. Its largest moments, in μB, are 0.35 on Au, 0.24 on Si, 0.24 on Si and 0.24 on Si.", "energy_eV": {"HSE06": -12719.275}, "of_which_Kumagai_Oba_correction_eV": 0, "nearest_atoms": ["Li -0.72 -0.71 0.71", "Au 0.72 0.71 -0.71", "Si 2.07 2.09 -2.08", "Si 1.99 -0.77 0.77", "Si -0.77 -0.76 -1.99", "Si -0.77 2.00 0.76", "Si -2.15 0.69 2.15", "Si -2.16 -2.15 -0.68", "Si 0.68 -2.15 2.16", "Si -0.74 -3.47 0.73", "Si -0.74 -0.73 3.47", "Si -3.47 -0.73 0.73"], "next_state_found": {"method": "HSE06, with r²SCAN's change to the finer mesh in its energy", "higher_by_eV": {"HSE06": 0.07}, "net_spin_μB": 0, "structure": "One Au lies on a 4-fold site of Si, with 4 Si at 2.37 to 2.44 Å and 1 Li at 2.47 Å. One Li lies between the sites, with 9 Si at 2.44 to 2.83 Å and 1 Au at 2.47 Å. Those two atoms are 2.47 Å apart."}}, {"method": "HSE06, with r²SCAN's change to the finer mesh in its energy", "charge": -1, "stable_for_fermi_levels_eV": [0.73, 1.11], "net_spin_μB": 1, "structure": "One Li lies between the sites, with 1 Au at 2.44 Å and 9 Si at 2.47 to 2.78 Å. One Au lies on a 4-fold site of Si, with 4 Si at 2.35 to 2.44 Å and 1 Li at 2.44 Å. Those two atoms are 2.44 Å apart. Its largest moments, in μB, are 0.24 on Si and 0.19 on Au.", "energy_eV": {"HSE06": -12718.548}, "of_which_Kumagai_Oba_correction_eV": 0.038, "nearest_atoms": ["Li 0.71 0.69 -0.71", "Au -0.71 -0.69 0.71", "Si -2.02 -2.13 2.03", "Si -1.98 0.67 -0.82", "Si 0.83 0.66 1.98", "Si 0.75 -2.02 -0.72", "Si -0.69 2.10 -2.17", "Si 2.18 2.10 0.69", "Si 2.15 -0.73 -2.14", "Si 0.75 3.40 -0.74", "Si 0.75 0.69 -3.47", "Si 3.49 0.69 -0.74"], "next_state_found": {"method": "HSE06, with r²SCAN's change to the finer mesh in its energy", "higher_by_eV": {"HSE06": 0.11}, "net_spin_μB": 1, "structure": "One Li lies between the sites, with 9 Si at 2.43 to 2.81 Å and 1 Au at 2.57 Å. One Au lies on a 4-fold site of Si, with 4 Si at 2.39 to 2.40 Å and 1 Li at 2.57 Å. Those two atoms are 2.57 Å apart. Its largest moments, in μB, are 0.19 on Au, 0.18 on Si and 0.17 on Si."}}, {"method": "HSE06, with r²SCAN's change to the finer mesh in its energy", "charge": -2, "stable_for_fermi_levels_eV": [1.11, 1.14], "net_spin_μB": 0, "structure": "One Li lies between the sites, with 1 Au at 2.40 Å and 9 Si at 2.48 to 2.76 Å. One Au lies on a 4-fold site of Si, with 4 Si at 2.33 to 2.40 Å and 1 Li at 2.40 Å. Those two atoms are 2.40 Å apart.", "energy_eV": {"HSE06": -12717.439}, "of_which_Kumagai_Oba_correction_eV": 0.273, "nearest_atoms": ["Li 0.69 0.69 -0.69", "Au -0.69 -0.69 0.69", "Si -2.04 -2.04 2.04", "Si 0.73 0.73 1.99", "Si 0.73 -1.99 -0.73", "Si -1.99 0.73 -0.73", "Si 2.14 -0.72 -2.14", "Si 2.14 2.14 0.72", "Si -0.72 2.14 -2.14", "Si 3.45 0.73 -0.73", "Si 0.73 0.73 -3.45", "Si 0.73 3.45 -0.73"], "next_state_found": {"method": "HSE06, with r²SCAN's change to the finer mesh in its energy", "higher_by_eV": {"HSE06": 0.23}, "net_spin_μB": 0, "structure": "One Au lies on a 4-fold site of Si, with 4 Si at 2.36 to 2.38 Å and 1 Li at 2.57 Å. One Li lies between the sites, with 9 Si at 2.40 to 2.84 Å and 1 Au at 2.57 Å. Those two atoms are 2.57 Å apart."}}], "search": {"charges_tried": [-4, -3, -2, -1, 0, 1, 2, 3, 4], "r2SCAN_relaxations_in_the_small_cell": 421, "r2SCAN_relaxations_in_the_main_cell": 27, "HSE06_relaxations": 16}, "host_crystal": {"lattice": "relaxed in r²SCAN", "primitive_cell_Å": ["0.0000 2.7221 -2.7221", "-2.7221 -2.7221 0.0000", "0.0000 2.7221 2.7221"], "atoms_Å": ["Si -2.0415 0.6805 -2.0416", "Si -0.6805 2.0416 2.0416"], "static_permittivity_in_r2SCAN_xx_yy_zz": [11.7, 11.7, 11.7], "supercells": {"small": {"atoms": 64, "nearest_image_Å": 10.9}, "main": {"atoms": 216, "nearest_image_Å": 16.3, "matrix": [[-3, -6, -3], [-3, 0, 3], [-3, 0, -3]], "k_point": [0.23, -0.23, -0.25]}, "large": {"atoms": 512, "nearest_image_Å": 21.8}}}, "notes_on_the_results": {"notes_with_values_in_HSE06_unless_they_name_another_method": ["Au_Si–Li_i(+1) has another spin within 0.1 eV, so its spin is undecided.", "Au_Si–Li_i(0) has another spin within 0.1 eV, so its spin is undecided.", "Au_Si(+1) has another spin within 0.1 eV, so its spin is undecided.", "Au_Si(0) has another spin within 0.1 eV, so its spin is undecided.", "Au_Si(-1) has another spin within 0.1 eV, so its spin is undecided."]}, "run_times": ["search of many r²SCAN relaxations, four at a time, in the small cell, 14 runs (64 to 65 atoms): 387 to 1,202 s each on 16 vCPUs (AMD EPYC, Intel Xeon).", "r²SCAN relaxation, in the main cell, 28 runs: 70 to 349 s each on 8 vCPUs (AMD EPYC, Intel Xeon).", "HSE06 band edges, in the primitive cell (2 atoms): 7 s on 32 vCPUs (AMD EPYC).", "r²SCAN band edges, in the primitive cell, 2 runs (2 atoms): 6 to 14 s each on 32 vCPUs (AMD EPYC).", "HSE06 relaxation, in the main cell, 17 runs: 7 to 24 s each on one H100.", "r²SCAN single point, in the main cell on 2×2×2 k-points, 34 runs: 87 to 589 s each on 16 vCPUs (AMD EPYC, Intel Xeon).", "r²SCAN single point, in the main cell, 16 runs: 61 to 153 s each on 8 vCPUs (AMD EPYC).", "r²SCAN relaxation, in the large cell: 113 s on 32 vCPUs (AMD EPYC).", "r²SCAN relaxation, in the large cell, 5 runs: 10 to 24 s each on one H100."]}